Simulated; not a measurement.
{"formula": "PbPdBr6", "space_group": "C2/c", "property": "band gap", "method": {"name": "HSE06, without phonons or spin–orbit coupling, but for the values that name the coupling", "program": "dft", "known_error": "In our tests on nine compounds of Pd, Pt or Ir without moments, none an oxide, fluoride or chloride, HSE06 missed the measured gap by 0.3 eV on average, either way."}, "notes": ["The change that spin–orbit coupling makes to the gap is from HSE06 made self-consistent with it.", "In our tests on five halides of Tl or Pb, HSE06's gap with the coupling was 0.4 to 1.0 eV narrower than the measured one.", "Coordinates of k are in the reciprocal axes of the conventional cell."], "caution": "The crystal's structure or ground state is in some doubt; see the notes after the results.", "values": {"band_gap_eV": 1.69, "gap_type": "indirect, but nearly direct", "valence_top_at": "Γ", "conduction_bottom_at": "zone-boundary point k = (1, 0, 0)", "least_direct_gap_eV": 1.7, "least_direct_gap_at": "Γ", "band_gap_with_spin_orbit_eV": 1.56, "gap_type_with_spin_orbit": "direct, or nearly so", "least_direct_gap_with_spin_orbit_eV": 1.56}, "structure": {"cell": {"a": 9.701, "b": 9.085, "c": 10.612, "beta": 87.88}, "sites": [["Pb", "4e", 0, 0.0688, 0.25], ["Pd", "4c", 0.25, 0.25, 0], ["Br", "8f", 0.009, 0.3162, 0.0646], ["Br", "8f", 0.1985, 0.2805, 0.774], ["Br", "8f", 0.1867, 0.0142, 0.4973]], "relaxed_in": "r²SCAN+rVV10", "starting_structure": "a calculated one from the Alexandria database"}, "ground_state": {"method": "r²SCAN+rVV10", "program": "dft", "energy_above_hull_meV_per_atom": 8, "band_gap_eV": 1.12, "band_gap_with_spin_orbit_eV": 1.03, "magnetic_order": "none"}, "notes_on_the_results": {"notes": ["The remaining notes are on the crystal's structure and ground state.", "The crystal's relaxation moved far from the starting structure.", "The crystal lies 8 meV per atom above another structure of this formula, one from our own calculations in space group P4_2/m."]}, "run_times": {"this_property": ["HSE06 single point with band energies (16 atoms, 32 k-points, bands at 2 k-points): 14 s on 32 vCPUs (AMD EPYC).", "HSE06 single point (16 atoms, 8 k-points): 7 s on 16 vCPUs (Intel Xeon 6975P-C).", "HSE06+SOC single point (16 atoms, 8 k-points): 66 s on 16 vCPUs (Intel Xeon).", "Together these used 27 vCPU-minutes."]}}